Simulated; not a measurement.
{"formula": "Cs3Hg2CdBr9", "space_group": "P-3m1", "property": "relaxed structure and formation energy", "method": {"name": "r²SCAN+rVV10", "program": "dft"}, "notes": ["A learned potential took the relaxation's first steps, and DFT finished it. No distortion of lower symmetry was looked for, except any that an order of spins or orbitals brings, so the crystal may be unstable against one.", "The values with spin–orbit coupling rest on a further run, with no atom moved. All the others leave it out.", "The hull is built from a list of measured and predicted phases of these elements, in the same method. Most of those were relaxed by a learned potential and then loosely by DFT, which in a few left the potential's cell as it was.", "The states at the Fermi level are averaged over about 0.1 eV.", "A label such as Cs1 counts that element's sites, in the structure's order.", "The formation energy is relative to bcc Cs, solid Hg, hcp Cd and solid Br₂.", "Our list of phases has no other structure of this formula, so none was compared."], "structure": {"cell": {"a": 7.824, "c": 9.584}, "sites": [["Cs", "1a", 0, 0, 0], ["Cs", "2d", "1/3", "2/3", 0.3336], ["Hg", "2d", "1/3", "2/3", 0.8323], ["Cd", "1b", 0, 0, 0.5], ["Br", "3e", 0.5, 0, 0], ["Br", "6i", 0.1656, 0.8344, 0.6648]], "relaxed_in": "r²SCAN+rVV10", "before_relaxation": {"source": "a calculated one from the Alexandria database", "space_group": "P-3m1", "cell": {"a": 7.999, "c": 9.802}, "sites": [["Cs", "1a", 0, 0, 0], ["Cs", "2d", "1/3", "2/3", 0.3342], ["Hg", "2d", "1/3", "2/3", 0.8325], ["Cd", "1b", 0, 0, 0.5], ["Br", "3e", 0.5, 0, 0], ["Br", "6i", 0.1653, 0.8347, 0.6647]]}}, "values": {"formation_energy_eV_per_atom": -1.27, "energy_above_hull_meV_per_atom": 20, "cohesive_energy_eV_per_atom": 2.5, "band_gap_eV": 0.0, "states_at_fermi_level_per_eV_per_atom": 0.05, "unenhanced_sommerfeld_coefficient_mJ_per_K2_per_mol_of_atoms": 0.11, "density_g_per_cm3": 5.33, "volume_Å3_per_atom": 33.87, "magnetic_order": "none", "formation_energy_with_spin_orbit_eV_per_atom": -1.265, "band_gap_with_spin_orbit_eV": 0.0, "states_at_fermi_level_with_spin_orbit_per_eV_per_atom": 0.04, "dimensions_of_bonding": 3, "is_polar": false, "nearest_neighbours_Å": {"Cd–Br": 2.74, "Hg–Br": 2.77, "Cs–Br": 3.9}, "neighbours": {"Cs1": "12 Br (6 at 3.91 and 6 at 3.92 Å) [CsBr₁₂ cuboctahedron]", "Cs2": "12 Br (3 at 3.90 and 9 at 3.91 Å) [CsBr₁₂ cuboctahedron]", "Hg": "6 Br (3 at 2.77 and 3 at 2.78 Å) [HgBr₆ octahedron]", "Cd": "6 Br at 2.74 Å [CdBr₆ octahedron]", "Br1": "2 Hg at 2.77 Å (180° apart) and 4 Cs at 3.91 Å", "Br2": "1 Cd at 2.74 Å, 1 Hg at 2.78 Å (Cd–Br–Hg 180°) and 4 Cs (1 at 3.90, 2 at 3.91 and 1 at 3.92 Å)"}, "lowest_mixture_of_other_formulas": [{"formula": "CsHgBr3", "space_group": "C2/c", "share_of_atoms": 0.667, "formation_energy_eV_per_atom": -1.186, "structure_is_from": "the Materials Project"}, {"formula": "CsCdBr3", "space_group": "P6_3/mmc", "share_of_atoms": 0.333, "formation_energy_eV_per_atom": -1.498, "structure_is_from": "the Materials Project"}], "energy_above_that_mixture_meV_per_atom": 20}, "notes_on_the_results": {"notes": ["Through its 6 Br, Hg shares corners with 3 Hg (Hg–Br–Hg 180°) and 3 Cd. Through its 6 Br, Cd shares corners with 6 Hg. That count leaves out Cs.", "No lower state came from starting with parallel spins.", "It has no gap, as the valence and conduction bands overlap, by at least 0.25 eV.", "With spin–orbit coupling it has no gap, as the valence and conduction bands overlap by at least 0.30 eV. Without it there is none, as they overlap by at least 0.25 eV. The two overlaps come from different k-points, so a change in them needn't all be the coupling's."], "on_the_method": {"known_error": "On compounds with a large volume per atom in our tests, it missed measured formation enthalpies by 0.06 eV per atom and volumes by 1.7% on average. Its competing phases and elements may have used any of our builds. Put on one zero, their energies agreed within 0.13 meV per atom in nine of ten, but about one magnetic run in fifty ended in another state."}}, "run_times": {"relaxation_and_ground_state": ["The learned potential PET-MAD, first guess at the structure, which DFT may not use (15 atoms): 13 s on 4 vCPUs (Intel Xeon).", "r²SCAN+rVV10 single point, 4 runs (15 atoms): from 15 s (36 k-points, light settings) to 25 s (18 k-points, spin-polarised) on 4 vCPUs (Intel Xeon), summing to 83 s.", "r²SCAN+rVV10 single point (15 atoms, 243 k-points): 18 s on 16 vCPUs (Intel Xeon).", "r²SCAN+rVV10 relaxation (15 atoms, 100 k-points, 5 steps): 19 s on 16 vCPUs (Intel Xeon).", "r²SCAN+rVV10 single point with band energies, 3 runs (15 atoms, 100 k-points): from 9 s (bands at 84 k-points) to 37 s (bands at 195 k-points) on 16 vCPUs, summing to 57 s.", "r²SCAN+rVV10 single point with density of states (15 atoms, 36 k-points, 288-point k-mesh for the density of states): 16 s on 16 vCPUs (Intel Xeon).", "r²SCAN+rVV10+SOC single point with density of states (15 atoms, 36 k-points, 288-point k-mesh for the density of states): 39 s on 16 vCPUs (Intel Xeon).", "r²SCAN+rVV10+SOC single point with band energies (15 atoms, 36 k-points, bands at 9 k-points): 8 s on 16 vCPUs (AMD EPYC).", "Together these used 48 vCPU-minutes."]}}